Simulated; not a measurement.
{"formula": "C6H7ClO3", "space_group": "Pnma", "property": "band gap", "method": {"name": "HSE06, without phonons or spin–orbit coupling, but for the values that name the coupling", "program": "dft", "known_error": "In our tests on crystals of molecules or rare-gas atoms, HSE06's gap was 2 to 4.6 eV narrower than our G₀W₀'s and 3.8 narrower than one measured band gap, though 0.3 above one edge of absorption."}, "structure": {"cell": {"a": 9.607, "b": 6.361, "c": 11.071}, "sites": [["C", "4c", 0.0681, 0.25, 0.0417], ["C", "4c", 0.1095, 0.25, 0.2664], ["C", "4c", 0.1255, 0.25, 0.9243], ["C", "4c", 0.1564, 0.25, 0.1397], ["C", "4c", 0.2709, 0.25, 0.9126], ["C", "4c", 0.35, 0.25, 0.0141], ["H", "4c", 0.0912, 0.25, 0.7529], ["H", "4c", 0.1981, 0.25, 0.3275], ["H", "4c", 0.3191, 0.25, 0.8241], ["H", "4c", 0.3743, 0.25, 0.5117], ["H", "4c", 0.4627, 0.25, 0.0147], ["H", "8d", 0.0443, 0.1122, 0.2834], ["O", "4c", 0.0385, 0.25, 0.833], ["O", "4c", 0.2941, 0.25, 0.1237], ["O", "4c", 0.4308, 0.25, 0.437], ["Cl", "4c", 0.1831, 0.25, 0.6033]], "relaxed_in": "r²SCAN+rVV10", "starting_structure": "a measured one from the Crystallography Open Database"}, "values": {"band_gap_eV": 4.03, "gap_type": "direct", "valence_top_at": "Γ", "conduction_bottom_at": "Γ", "least_direct_gap_eV": 4.03, "band_gap_with_spin_orbit_eV": 4.03}, "ground_state": {"method": "r²SCAN+rVV10", "program": "dft", "energy_above_hull_meV_per_atom": 224, "band_gap_eV": 3.17, "magnetic_order": "none"}, "notes_on_the_results": {"notes": ["Spin–orbit coupling doesn't change the gap in r²SCAN on this structure, and so is taken not to change HSE06's.", "The remaining notes are on the crystal's structure and ground state.", "Its volume ends 5% smaller than in the measured structure from which it began. The calculation leaves out thermal and zero-point expansion."]}, "run_times": {"this_property": ["HSE06 single point with band energies (68 atoms, 12 k-points, bands at 6 k-points): 23 s on 32 vCPUs (AMD EPYC).", "r²SCAN single point (68 atoms, 12 k-points): 16 s on 4 vCPUs (AMD EPYC).", "r²SCAN single point (68 atoms, 60 k-points): 13 s on 16 vCPUs (AMD EPYC).", "r²SCAN single point with band energies, 2 runs (68 atoms, 12 k-points): 10 s (bands at 4 k-points) and 45 s (bands at 54 k-points) on 16 vCPUs.", "r²SCAN+SOC single point with band energies (68 atoms, 12 k-points, with a search for the band edges over many further k-points): 22 s on 16 vCPUs (AMD EPYC).", "Together these used 37 vCPU-minutes.", "Of these, the runs added for a study of the band edges with spin–orbit coupling (methods run: r²SCAN, r²SCAN+SOC) used 25 vCPU-minutes.", "A calculation may also rest on runs that weren't added for it."]}}